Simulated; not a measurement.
{"formula": "Nb5Mo4", "space_group": "I4/mmm", "property": "Bader charges", "method": {"name": "r²SCAN, with Bader's analysis of the density", "program": "our DFT code", "known_error": "In our tests on over 100 crystals, our DFT code's and VASP's mean charges of an element differed by 0.01 e in the median, and by about 0.3 e at most, in perchlorates, where our DFT code's match a calculation with all the electrons."}, "notes": ["Sites are numbered by element in the order of the structure's list, and are given only where an element's atoms differ by 0.05 e or more.", "A Bader charge is not an oxidation state: in a salt it's usually smaller, and in an alloy it also counts how the atoms share the space.", "Our own script averages the atoms' charges, and gives any maximum of the density on a bond between two like atoms of a non-metal or metalloid to those atoms.", "Electrons between the atoms, as in an electride, count as an atom's unless the density has a maximum there."], "structure": {"cell": {"a": 9.703, "c": 3.214}, "sites": [["Nb", "2a", 0, 0, 0], ["Nb", "8i", 0.3267, 0, 0], ["Mo", "8h", 0.3316, 0.3316, 0]], "relaxed_in": "r²SCAN", "starting_structure": "a calculated one from the Alexandria database"}, "values": {"mean_charges_e": {"Nb": 0.38, "Mo": -0.48}, "charges_of_unlike_sites_e": {"Nb1": 0.55, "Nb2": 0.34}, "mean_basin_volumes_Å3": {"Nb": 16.0, "Mo": 17.9}}, "ground_state": {"method": "r²SCAN", "program": "our DFT code", "energy_above_hull_meV_per_atom": 14, "magnetic_order": "none"}, "notes_on_the_results": {"notes": ["The remaining notes are on the crystal's structure and ground state.", "The crystal lies 14 meV per atom above another structure of this formula, one built by analogy with a form of Nb₂W₃Mo₄, in space group P-3m1."]}, "run_times": {"this_property": ["Our DFT code, r²SCAN single point with Bader charges (9 atoms, 648 k-points): 30 s on 4 vCPUs (AMD EPYC)."]}}